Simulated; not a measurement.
{"formula": "ScCoSi2", "space_group": "Cmcm", "property": "relaxed structure and formation energy", "method": {"name": "r²SCAN", "program": "dft", "known_error": "On alloys and other crystals with few anions or none in our tests, it missed measured formation enthalpies by 0.05 eV per atom and volumes by 1.5% on average. Its competing phases and elements may have used any of our builds. Put on one zero, their energies agreed within 0.13 meV per atom in nine of ten, but about one magnetic run in fifty ended in another state."}, "notes": ["A learned potential took the relaxation's first steps, and DFT finished it. No distortion of lower symmetry was looked for, except any that an order of spins or orbitals brings, so the crystal may be unstable against one.", "The hull is built from a list of measured and predicted phases of these elements, in the same method. Most of those were relaxed by a learned potential and then loosely by DFT, which in a few left the potential's cell as it was.", "In our tests the cohesive energies of 22 transition metals missed by 0.4 eV per atom on average, and a compound carries its elements' errors in proportion.", "The states at the Fermi level are averaged over about 0.1 eV.", "The formation energy is relative to hcp Sc (ferromagnetic in r²SCAN, unlike the real metal; the moments lower that metal by about 40 meV per Sc atom), ferromagnetic fcc Co (lower in r²SCAN than its usual form) and diamond Si.", "r²SCAN puts the magnetic metals Cr, Fe and Co too low in energy beside many of their compounds, so one that has been made can seem unstable, most of all where that element is among its competing phases. In our tests, the formation energies of CoSb, Co₂P, Zr₂Co, HfCo₂, FeGe, FeSi and Cr₃Si lay about 0.1 to 0.2 eV per atom above measured ones, but those of Pt's alloys with Cr or Fe (CrPt₃, FePt, FePt₃ and Fe₃Pt) lay about as far below."], "values": {"formation_energy_eV_per_atom": -0.692, "energy_above_hull_meV_per_atom": 34, "cohesive_energy_eV_per_atom": 5.21, "band_gap_eV": 0.0, "states_at_fermi_level_per_eV_per_atom": 0.23, "unenhanced_sommerfeld_coefficient_mJ_per_K2_per_mol_of_atoms": 0.55, "density_g_per_cm3": 4.85, "volume_Å3_per_atom": 13.71, "magnetic_order": "none", "dimensions_of_bonding": 3, "is_polar": false, "nearest_neighbours_Å": {"Co–Si": 2.32, "Sc–Co": 2.58}, "neighbours": {"Sc": "3 Co (1 at 2.58 and 2 at 2.83 Å), 10 Si (4 at 2.75, 2 at 2.94 and 4 at 3.01 Å) and 2 Sc at 3.32 Å [2 more Co at 3.32 Å]", "Co": "6 Si (2 at 2.32 and 4 at 2.36 Å) and 3 Sc (1 at 2.58 and 2 at 2.83 Å)", "Si": "3 Co (1 at 2.32 and 2 at 2.36 Å), 2 Si at 2.42 and 2.71 Å and 5 Sc (2 at 2.75, 1 at 2.94 and 2 at 3.01 Å) [2 more Si at 2.86 Å]"}, "shortest_distances_of_other_pairs_Å": {"Co–Co": 3.7}, "lowest_mixture_of_other_formulas": [{"formula": "Sc2Co3Si5", "space_group": "C2/c", "share_of_atoms": 0.833, "formation_energy_eV_per_atom": -0.679, "structure_is_from": "the Materials Project"}, {"formula": "ScSi", "space_group": "Cmcm", "share_of_atoms": 0.167, "formation_energy_eV_per_atom": -0.87, "structure_is_from": "the Materials Project"}], "energy_above_that_mixture_meV_per_atom": 19}, "structure": {"cell": {"a": 3.857, "b": 9.289, "c": 6.122}, "sites": [["Sc", "4c", 0, 0.0698, 0.25], ["Co", "4c", 0, 0.7922, 0.25], ["Si", "8f", 0, 0.3584, 0.0522]], "relaxed_in": "r²SCAN", "before_relaxation": {"source": "a guess, made by putting other elements into another crystal's structure, and relaxing or resizing it with learned potentials", "space_group": "Cmcm", "cell": {"a": 3.851, "b": 9.349, "c": 6.091}, "sites": [["Sc", "4c", 0, 0.0718, 0.25], ["Co", "4c", 0, 0.7935, 0.25], ["Si", "8f", 0, 0.3582, 0.0519]]}}, "notes_on_the_results": {"notes": ["The crystal lies 34 meV per atom above another structure of this formula, one from our own calculations in space group P6_3/mmc. That structure has a formation energy of −0.726 eV per atom and 14.2 Å³ per atom, and is listed with 8 atoms in its primitive cell. On its own mesh of k-points, that structure's gap is zero in r²SCAN.", "The relaxed crystal is itself among the listed phases, one built by analogy with a form of ScNiAl₂.", "No lower state came from starting with parallel spins.", "Its electrons could fill whole bands, but these overlap the next by at least 1.42 eV."]}, "run_times": {"relaxation_and_ground_state": ["The learned potential PET-OMat, first guess at the structure, which DFT may not use (8 atoms): 8 s on 4 vCPUs (AMD EPYC).", "r²SCAN single point, 5 runs (8 atoms): from 8 s (288 k-points, light settings) to 22 s (800 k-points) on 4 vCPUs (AMD EPYC), summing to 72 s.", "r²SCAN relaxation, 2 runs (8 atoms): 8 s (320 k-points, 6 steps) and 11 s (800 k-points, 5 steps) on 16 vCPUs (AMD EPYC).", "r²SCAN single point with band energies (8 atoms, 480 k-points, bands at 332 k-points): 7 s on 16 vCPUs (AMD EPYC).", "Together these used 12 vCPU-minutes."]}}